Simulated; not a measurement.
{"formula": "FeSc2SnO6", "space_group": "P1", "property": "surface energy and band edges", "of": {"face": "(1 -1 0)", "terminations": ["Sn, with O at 0.39 Å and O at 0.87 Å beneath it as cut", "O, with Sc at 0.55 Å beneath it as cut"]}, "method": {"name": "r²SCAN+U (U = 2.5 eV on Fe) on a slab", "program": "dft"}, "notes": ["The cut breaks 11.3 Sc–O (2.04 to 2.25 Å) and 11.3 Sn–O (2.05 to 2.12 Å) bonds per nm², for the two new faces together.", "The slab's two sides differ, so its energy and stress are their means, and any pair of numbers is in the order of the terminations.", "With a U, the d or f electrons at a face may have several states, and no other was sought.", "The slab is bare and stoichiometric. A learned potential (PET-OMat) chose its cut.", "The values leave out spin–orbit coupling.", "The remaining notes are on the crystal's structure and ground state.", "In our tests on oxides, the gap in r²SCAN with a U missed measured ones by 0.5 eV on average, and was about as often too wide as too narrow.", "r²SCAN+U can choose the wrong magnetic order, or give one to a crystal that really has none."], "caution": "Some of these results are doubtful; see the notes after them.", "structure": {"cell": {"a": 5.304, "b": 5.328, "c": 5.647, "alpha": 117.23, "beta": 90.97, "gamma": 119.58}, "sites": [["Fe", "1a", 0, 0, 0], ["Sc", "1a", 0.2157, 0.4295, 0.6376], ["Sc", "1a", 0.7182, 0.4359, 0.1409], ["Sn", "1a", 0.5092, 0.0151, 0.5178], ["O", "1a", 0.1214, 0.5377, 0.3304], ["O", "1a", 0.322, 0.2213, 0.817], ["O", "1a", 0.4091, 0.2099, 0.3197], ["O", "1a", 0.6083, 0.9163, 0.8233], ["O", "1a", 0.8006, 0.9155, 0.331], ["O", "1a", 0.9067, 0.5001, 0.8161]], "relaxed_in": "r²SCAN+U (U = 2.5 eV on Fe)", "starting_structure": "a calculated one from the Alexandria database", "slab": {"atoms": 100, "thickness_A": 22.0, "surface_cell": {"a": 5.35, "b": 9.95, "gamma": 89.9}}}, "values": {"mean_surface_energy_J_per_m2": null, "ionisation_energy_eV": null, "electron_affinity_eV": null}, "ground_state": {"method": "r²SCAN+U", "program": "dft", "energy_above_hull_meV_per_atom": 44, "magnetic_order": "antiferromagnetic"}, "notes_on_the_results": {"notes": ["Those differ slightly, which adds to the error of any difference between the runs, and can by itself fail a check.", "As cut, the slab has an electric field inside, from a polar cut or from charge that passes between its sides, and it wasn't relaxed. Another termination of this face needn't have one. Such a field tilts a slab's levels, and makes its energy depend on its thickness. So its figures are unreliable, and none is given as a value.", "The remaining notes are on the crystal's structure and ground state.", "The lowest calculated mixture of competing phases rests on the fitted energy of Fe, with which that metal's compounds are usually off by 0.1 eV for each of its atoms, and seldom by over 0.3. Alloys and other metal-rich compounds of Fe are left out in r²SCAN+U, and one of them might lower the mixture."], "on_the_method": {"known_error": "None applies, since it gives no value."}}, "run_times": {"this_property": ["The learned potential PET-OMat, first guess at the structure, which DFT may not use (20 atoms): 9 s on 4 vCPUs (AMD EPYC).", "The learned potential PET-OMat, screening and relaxations of candidate slabs, 6 runs: from 67 s (at most 96 atoms, 1 face) to 5.3 min (at most 96 atoms, 12 faces) on 16 vCPUs (AMD EPYC), summing to 13 min.", "r²SCAN+U single point, 18 runs (spin-polarised): from 10 s (20 atoms, 48 k-points) to 23 min (60 atoms, 121 k-points, cell with vacuum) on 16 vCPUs, summing to 2.2 h.", "r²SCAN+U single point, 4 runs (100 atoms, 66 k-points, spin-polarised, cell with vacuum): 15 to 32 min each on 32 vCPUs, summing to 89 min.", "r²SCAN+U single point, with its SCF unconverged (60 atoms, 16 k-points, spin-polarised, cell with vacuum): 7.4 min on 16 vCPUs (AMD EPYC).", "r²SCAN+U single point, 2 runs (60 atoms, spin-polarised, cell with vacuum): 50 min (16 k-points) and 94 min (121 k-points) on 32 vCPUs (Intel Xeon).", "r²SCAN+U relaxation in a fixed cell, with its SCF unconverged (40 atoms, 16 k-points, spin-polarised, cell with vacuum): 2.7 min on 16 vCPUs (AMD EPYC).", "r²SCAN+U relaxation in a fixed cell (40 atoms, 16 k-points, spin-polarised, cell with vacuum, 12 steps): 82 min on 32 vCPUs (Intel Xeon).", "r²SCAN+U relaxation in a fixed cell, 4 runs (spin-polarised): from 77 s (20 atoms, 48 k-points, 6 steps) to 25 min (60 atoms, 49 k-points, cell with vacuum, 8 steps) on 16 vCPUs (Intel Xeon), summing to 48 min.", "r²SCAN+U single point with band energies (20 atoms, 32 k-points, bands at 1 k-point, spin-polarised): 8 s on 16 vCPUs (AMD EPYC).", "HSE06 single point, 2 runs (20 atoms, 32 k-points, spin-polarised): 56 to 86 s each on 16 vCPUs.", "PBEsol+U single point, 2 runs (20 atoms, 12 k-points, spin-polarised): 14 to 21 s each on 4 vCPUs (AMD EPYC).", "PBEsol+U search for the lowest filling of the orbitals (20 atoms, 12 k-points, spin-polarised, light settings): 35 s on 4 vCPUs (AMD EPYC).", "Together these used 223 vCPU-hours.", "These runs were for 8 cuts of its faces together."]}}